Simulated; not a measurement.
{"subject": "Segregation of P in place of Si to the coincidence interface of Si-terminated NiSi2(111) with O-terminated α-quartz SiO2(0001)", "series": ["Guests in place of Si at the coincidence interface of Si-terminated NiSi2(111) with O-terminated α-quartz SiO2(0001), in which the guest changes", "P in place of Si at the interfaces of NiSi2 (fluorite), in which the other material or the faces that meet changes"], "method": "Plane-wave PAW r²SCAN, at a cutoff of 540 eV, with no spin–orbit coupling, zero-point energy or entropy. The periodic cell has 179 sites and one guest for every 0.88 nm² of the interface, 10.1 Å from its images. Its size is fixed, and its second interface, whose atoms are held, is 16.6 Å away across the NiSi2. The learned potential PET-MAD proposed forms at the interface from 77 starts. r²SCAN relaxed 7 of those forms, mostly the likeliest to be lowest. The perfect crystal, in a cell of 96 sites, was searched likewise. Throughout, the perfect crystal included, the guest replaces one Si atom. It may prefer another sort of site, which isn't compared here. A guest beside a vacancy wasn't tried, and a large one may lie lower there. Nor was it tried on the sites of the SiO2 or inside that, where it may lie lower. Relaxations ran to 0.015 eV/Å, looser than the program's default, on 4 k-points with a Gaussian smearing of 0.25 eV. Each energy is a single point on 24 k-points, at a smearing of 0.15 eV, with a search for lower electronic states, extrapolated to no smearing. In those the program solves a few k-points and interpolates to the rest, which isn't its default, and the search's trials take a coarser mesh. The other cells' meshes are about as dense. The other methods are such single points on r²SCAN's lowest structures, scaled to their own volume of NiSi2: PBEsol (510 eV, lengths × 1.0007) and RPBE (510 eV, lengths × 1.0174). Neighbours are an element's atoms up to 1.25 times as far as its nearest. A segregation energy is a form's energy less that of the guest's lowest form in the perfect crystal, so a negative one means that the interface binds it. Whether the guest would dissolve or precipitate isn't tested.", "known_errors": "In our tests on 6 cases at interfaces, twice the area moved the lowest segregation energy by 0.04 eV on average (8% of the mean size, and at most 0.11 eV), and the change in the work of separation by 0.07 eV on average (8% of the mean size, and at most 0.18 eV). Harder searches on other potentials found a form over 0.05 eV lower, in the bulk or at the interface, in none of 20 random cases, and on the faces in 4 of 20. None of those tests had a compound wire or SiO2. ", "lab_check": "Too few measurements could be compared to pass or fail our segregation energies at interfaces. Against the only one, a loosely measured enthalpy at Al's interface with Al₂O₃, r²SCAN bound the guest too weakly, by 57% of the measured size.", "clean_interface": {"method": "r²SCAN", "surface_cells_of_wire_and_partner": [7, 4], "angle_between_their_shortest_lattice_vectors_deg": 19.1, "wire_strain_percent": 0, "partner_principal_strains_percent": [2.4, 2.4], "wire_thickness_A": 16.6, "partner_thickness_A": 10.9, "wire_atoms_in_a_full_layer": 21, "wire_atoms_added_at_the_interface": 6, "wires_outer_layers": [{"atoms": 27, "spacing_from_the_partners_first_layer_A": 3.17}], "pairs_across_the_interface": {"Ni-O": {"shortest_A": 3.16}, "Ni-Si": {"shortest_A": 3.82}, "Si-O": {"shortest_A": 1.61, "within_2.12_A": {"pairs_per_nm2": 9.1, "mean_A": 1.64}}, "Si-Si": {"shortest_A": 3.04}}, "a_layer_of_the_wire": "It has 3 planes, over which its values are means. The outermost plane is 1.77 Å from the partner's first layer.", "work_of_separation_J_m2": 5.64, "parted_face": "The faces keep the interface's own arrangement or number of atoms, so they aren't both perfect.", "work_of_adhesion_against_a_perfect_face_J_m2": 4.92, "work_of_parting_one_layer_within_the_wire_J_m2": 2.64, "bonds_that_the_partners_bare_face_formed_A": {"O-O": [1.61, 1.61, 1.61, 1.62]}, "partner": "Every layer of it has distorted, by 0.22 to 0.83 Å.", "found_by": "learned potentials' searches over translations and the number of the wire's formula units, with the lowest forms relaxed in r²SCAN. The orientation and termination were chosen, and the interface was kept sharp.", "antisites": "The clean interface already has Ni on a site of the crystal's Si (4.9 Å from the plane). Sites here are named by their atoms in the clean cell. So a guest or vacancy in such an atom's place is really on the other sublattice, and its binding includes that antisite's removal, while the other element in its place restores the crystal's order."}, "in_the_perfect_crystal": [{"form": "in place of Si", "r²SCAN": {"site_without_the_guest": {"neighbours": "4 Ni at a mean 2.33 Å and 6 Si at a mean 2.69 Å", "Voronoi_volume_A3": 14.0}, "guest_to_neighbours_A": {"Ni": [2.34, 2.34, 2.35, 2.35], "Si": [2.72, 2.73, 2.73, 2.73, 2.73, 2.73]}, "guest_Voronoi_volume_A3": 14.5, "largest_move_of_the_host_A": 0.04, "guest_Bader_charge_e": -0.34}}], "at_the_interface": [{"form": "in place of Si, 0.7 Å from the plane", "such_places_per_nm2": 1.14, "r²SCAN": {"site_without_the_guest": {"neighbours": "4 Si at a mean 2.39 Å, 1 Ni at a mean 2.41 Å and 7 O at a mean 3.40 Å", "Voronoi_volume_A3": 16.7}, "guest_to_neighbours_A": {"Ni": [2.35], "Si": [2.37, 2.38, 2.38, 2.41], "O": [2.99, 3.09, 3.36, 3.44, 3.55, 3.6, 3.64]}, "guest_Voronoi_volume_A3": 16.5, "largest_move_of_the_host_A": 0.1, "guest_Bader_charge_e": -1.3, "segregation_energy_eV": -1.07}}, {"form": "in place of Si, 2.1 Å from the plane (the roomiest site)", "such_places_per_nm2": 1.14, "r²SCAN": {"site_without_the_guest": {"neighbours": "3 Ni at a mean 2.28 Å and 3 Si at a mean 2.64 Å", "Voronoi_volume_A3": 21.5}, "guest_to_neighbours_A": {"Ni": [2.23, 2.27, 2.29], "Si": [2.66, 2.68, 2.74, 3.29]}, "guest_Voronoi_volume_A3": 21.7, "largest_move_of_the_host_A": 0.06, "guest_Bader_charge_e": -0.3, "segregation_energy_eV": -0.85}}, {"form": "in place of Si, 2.0 Å from the plane", "such_places_per_nm2": 1.14, "r²SCAN": {"site_without_the_guest": {"neighbours": "3 Ni at a mean 2.39 Å, 4 Si at a mean 2.63 Å and 2 O at a mean 3.44 Å", "Voronoi_volume_A3": 18.8}, "guest_to_neighbours_A": {"Ni": [2.32, 2.34, 2.41], "Si": [2.33, 2.59, 2.77], "O": [3.11, 3.52]}, "guest_Voronoi_volume_A3": 18.7, "largest_move_of_the_host_A": 0.08, "guest_Bader_charge_e": -0.76, "segregation_energy_eV": -0.8}}, {"form": "in place of Si, 2.1 Å from the plane", "such_places_per_nm2": 1.14, "r²SCAN": {"site_without_the_guest": {"neighbours": "3 Ni at a mean 2.36 Å and 4 Si at a mean 2.59 Å", "Voronoi_volume_A3": 17.3}, "guest_to_neighbours_A": {"Ni": [2.29, 2.32, 2.33], "Si": [2.32, 2.58, 2.74], "O": [3.1, 3.54]}, "guest_Voronoi_volume_A3": 17.0, "largest_move_of_the_host_A": 0.1, "guest_Bader_charge_e": -0.77, "segregation_energy_eV": -0.77}}, {"form": "in place of Si, 2.2 Å from the plane", "such_places_per_nm2": 1.14, "r²SCAN": {"site_without_the_guest": {"neighbours": "4 Ni at a mean 2.34 Å and 4 Si at a mean 2.60 Å", "Voronoi_volume_A3": 15.4}, "guest_to_neighbours_A": {"Si": [2.28, 2.55, 2.7], "Ni": [2.3, 2.3, 2.36, 2.41], "O": [3.1, 3.45]}, "guest_Voronoi_volume_A3": 15.5, "largest_move_of_the_host_A": 0.1, "guest_Bader_charge_e": -0.78, "segregation_energy_eV": -0.71}}, {"form": "in place of Si, 2.2 Å from the plane", "such_places_per_nm2": 1.14, "r²SCAN": {"site_without_the_guest": {"neighbours": "3 Ni at a mean 2.33 Å and 4 Si at a mean 2.58 Å", "Voronoi_volume_A3": 17.2}, "guest_to_neighbours_A": {"Ni": [2.28, 2.3, 2.3], "Si": [2.33, 2.71, 2.71, 2.73]}, "guest_Voronoi_volume_A3": 17.0, "largest_move_of_the_host_A": 0.06, "guest_Bader_charge_e": -0.61, "segregation_energy_eV": -0.68}}, {"form": "in place of Si, on the plane (the tightest site)", "such_places_per_nm2": 1.14, "r²SCAN": {"site_without_the_guest": {"neighbours": "2 O at a mean 1.65 Å and 2 Ni at a mean 2.27 Å", "Voronoi_volume_A3": 12.2}, "guest_to_neighbours_A": {"O": [1.61, 1.62], "Ni": [2.13, 2.18]}, "guest_Voronoi_volume_A3": 11.3, "largest_move_of_the_host_A": 0.15, "guest_Bader_charge_e": 1.62, "segregation_energy_eV": 1.19}}], "lowest_form": {"segregation_energy_eV": {"r²SCAN": -1.07, "PBEsol": -0.9, "RPBE": -0.85}, "agreement": "The methods agree on the sign. In r²SCAN, PBEsol and RPBE the interface binds the guest. They span 0.22 eV, or 21% of the largest."}, "structure": {"about": "The lowest form at the interface, relaxed in r²SCAN, in Å, from the guest outwards. The interface is normal to z.", "cell": [[9.52, 3.298, 0.0], [-7.616, 6.596, 0.0], [-0.195, -0.336, 27.53]], "atoms": "P 0.00 0.00 0.00; Ni -0.13 0.70 -2.24; Si 1.80 -0.38 -1.49; Si -0.11 -2.27 0.71; Si 0.42 2.22 0.75; Si -1.97 -0.37 -1.33; O -1.34 -2.01 1.76; O 1.86 1.97 1.48; Si -0.06 2.94 -1.44; Si -0.14 -1.51 -2.92; O -2.88 0.32 1.71; Si -2.11 -0.82 2.58; O 1.18 -2.84 1.53; O -1.00 0.03 3.40; O -0.47 3.10 1.77; O 1.64 0.01 3.25; Si 2.70 0.93 2.43; Si -0.16 -3.52 -1.34; Ni 1.82 -2.55 -2.21; Si 1.75 1.89 -2.86; Ni -2.13 -2.47 -2.20; O 3.63 -0.05 1.54; Si -2.16 1.74 -2.87; Si -4.11 0.42 0.62; Si 0.37 0.18 4.25; Ni -3.90 0.80 -1.61; Ni 3.65 0.79 -2.23; Ni -4.09 -1.50 -0.56; Si -0.12 0.76 -4.49; Si 3.72 -1.47 -2.92; O -3.19 -1.59 3.49; Ni 1.83 4.13 -2.12; Si -3.93 3.02 -1.35; Si -3.99 -1.26 -2.99; Si 5.11 0.05 0.81; O 0.50 1.66 4.89; O 3.66 1.79 3.41; O -2.58 3.59 3.11; Ni -0.17 -1.42 -5.24; Si 1.75 -2.55 -4.47; O 0.33 -0.92 5.42; Si -2.07 -2.53 -4.46; O -5.28 1.30 1.40; Si 5.51 -0.42 -1.47; O 2.57 -3.76 3.55; Ni 1.80 1.87 -5.20; Ni -3.95 0.75 -4.21; Si 3.68 0.72 -4.48; Ni -1.94 1.90 -5.24; O -0.71 -3.30 4.96; Si -5.94 -0.37 -1.35; O -3.14 1.80 5.02; Si 1.77 -0.35 -5.95; Si 1.79 4.08 -4.40; Si -2.14 -0.29 -5.90; O 6.04 -1.03 1.63; Si -0.72 -4.74 4.24; Si -3.63 3.14 4.25; Si -4.55 -1.66 4.37; Si -0.27 -2.25 6.12; Ni 5.61 -2.61 -2.17; Ni 3.67 -1.50 -5.25; Si -5.67 1.79 -2.88; Si -0.09 2.98 -5.95; Si 1.05 2.71 5.99; Ni -3.96 -1.55 -5.30; O 1.67 4.02 5.28; Si -6.00 2.40 2.34; O 3.81 -2.23 5.28; Si -0.17 -3.62 -5.97; O 4.91 0.19 5.08; O -4.52 -0.46 5.42; Si 6.37 -2.31 2.56; Si -3.86 0.84 6.12; O -1.55 -1.92 7.07; O 2.26 2.08 6.87; O -0.24 3.14 6.85; Si 4.37 -0.96 6.09; Si 5.59 -2.55 -4.44; O 3.11 -0.40 6.92; O 0.92 -2.85 7.00; Si -3.94 2.82 -5.88; Si -0.17 -1.42 -7.52; O -2.78 0.37 7.23; Si 1.79 1.88 -7.50; Si -2.04 1.85 -7.52; Si 7.50 -1.40 -2.77; O -7.38 1.80 2.94; Ni -5.94 1.90 -5.26; Si 5.58 -0.40 -5.96; Si 2.48 0.78 7.82; Si -5.76 -0.28 -5.89; O 7.29 -1.79 3.78; Ni 1.77 -0.34 -8.26; O 1.00 0.47 8.38; Si -2.27 -0.89 8.10; Si 3.68 -1.48 -7.53; Ni -2.05 -0.34 -8.32; O -5.05 1.68 6.80; Si -3.95 -1.43 -7.56; Ni -0.13 2.97 -8.28; Si -1.10 4.09 7.82; Si 1.78 -3.94 7.80; Ni -0.15 -3.62 -8.30; Si -0.13 0.77 -9.04; O 5.62 -1.42 7.01; Ni 7.49 -1.44 -5.17; O -1.24 -0.44 9.25; O -2.11 3.09 8.61; Si 1.76 -2.53 -9.04; Ni -3.95 2.94 -8.31; Si -2.05 -2.54 -9.10; O 2.86 -3.13 8.69; O -3.54 -1.54 8.87; Si -5.86 1.86 -7.53; Si 0.12 0.28 9.73; O 3.50 0.99 9.04; Si 3.68 0.76 -9.04; Si -3.95 0.75 -9.09; Ni 5.59 -0.35 -8.28; Si 1.76 4.07 -9.08; Ni -5.86 -0.32 -8.31; O -0.31 1.63 10.53; Si 7.48 -1.44 -7.50; O 1.06 -0.66 10.68; Si 1.78 -0.34 -10.60; Si -2.03 -0.36 -10.66; Si 4.23 -3.16 9.55; Si 5.57 -2.54 -9.05; O 1.40 3.48 10.33; Si -0.14 2.98 -10.62; Si -4.76 -1.79 9.89; O -6.87 1.72 8.62; Si -0.14 -3.63 -10.64; O -0.51 -3.78 10.62; O 4.64 -1.72 10.16; Ni -0.10 0.77 -11.34; O -3.67 2.40 10.77; O 7.56 -1.65 8.72; Si -3.95 2.95 -10.65; Ni 1.76 -2.52 -11.35; Si 0.43 2.77 11.48; Ni -2.05 -2.58 -11.42; Ni 3.67 0.77 -11.33; O -5.31 -0.50 10.71; Si 5.57 -0.34 -10.62; Ni -3.94 0.73 -11.42; Si -5.87 -0.32 -10.65; Si -0.14 -1.43 -12.13; Ni 1.74 4.08 -11.38; O 5.23 0.49 11.12; Si 1.52 -0.63 12.27; Si -2.01 1.89 -12.09; Si 1.79 1.88 -12.21; Si -8.18 1.59 9.55; Si -2.20 -0.64 12.48; Si 5.15 -1.13 11.62; Si 3.67 -1.42 -12.19; Ni 5.57 -2.51 -11.34; Si -0.39 -3.94 12.26; Si -3.96 -1.49 -12.21; Ni 1.65 1.60 13.06; Si -4.15 2.61 12.34; Ni -0.37 -1.79 13.20; Ni -2.28 1.49 13.26; Si -5.86 1.87 -12.16; Si -6.00 -0.52 12.24; Ni 3.44 -1.72 13.09; Si -0.29 0.47 13.76; Ni -4.14 -1.79 13.09; Si 1.55 -2.82 13.70; Si -2.28 -3.00 13.69; Si 3.68 0.77 -13.74; Si 1.52 3.78 13.75; Si -4.20 0.42 13.72; Si 7.44 -1.47 -12.33; Ni -6.09 1.59 13.14; Ni 7.17 -1.92 12.85; Si 5.52 -2.56 -13.76"}, "run_times": ["relaxations with the learned potential PET-MAD, which propose the guest's sites, 2 runs (96 to 179 atoms): 55 to 485 s each on 16 vCPUs (Intel Xeon).", "r²SCAN relaxation, 11 runs (96 to 179 atoms): 122 to 855 s each on 8 vCPUs (AMD EPYC, Intel Xeon).", "r²SCAN single point, with a search for lower electronic states, in the DFT code, 2 runs (96 atoms): 359 to 524 s each on 8 vCPUs (AMD EPYC).", "PBEsol stresses of the perfect crystal, for its lattice, in the DFT code (3 atoms): 6 s on 16 vCPUs (AMD EPYC).", "PBEsol single point, with a search for lower electronic states, in the DFT code, 2 runs (96 atoms): 268 to 288 s each on 8 vCPUs (Intel Xeon).", "RPBE stresses of the perfect crystal, for its lattice, in the DFT code (3 atoms): 6 s on 16 vCPUs (AMD EPYC).", "RPBE single point, with a search for lower electronic states, in the DFT code, 2 runs (96 atoms): 368 to 400 s each on 8 vCPUs (AMD EPYC 9755, Intel Xeon).", "r²SCAN single point, with a search for lower electronic states, in the DFT code, 8 runs (179 atoms): 582 to 963 s each on 16 vCPUs (AMD EPYC, Intel Xeon).", "PBEsol single point, with a search for lower electronic states, in the DFT code, 2 runs (179 atoms): 385 to 868 s each on 16 vCPUs (AMD EPYC, Intel Xeon).", "RPBE single point, with a search for lower electronic states, in the DFT code, 2 runs (179 atoms): 394 to 537 s each on 16 vCPUs (Intel Xeon)."]}